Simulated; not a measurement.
{"formula": "CaIrGe", "space_group": "Pnma", "property": "electric field gradients and quadrupole couplings", "method": {"name": "r²SCAN", "program": "dft", "known_error": "These runs use's own PAW data, which differ from the ground state's."}, "notes": ["The gradients are for atoms at rest. Vzz is the tensor's principal value of largest size. A coupling is the size of eQVzz/h, for the isotope's tabulated quadrupole moment Q (Stone, IAEA, INDC(NDS)-0833, 2021).", "Spin–orbit coupling is left out, which can move the gradients at and beside Ir. In our tests it moved some heavy elements' by next to nothing, and Bi's in Bi₂Se₃ by over half."], "caution": "Some of these results are doubtful; see the notes after them.", "structure": {"cell": {"a": 7.209, "b": 4.339, "c": 7.206}, "sites": [["Ca", "4c", 0.0029, 0.25, 0.1801], ["Ir", "4c", 0.349, 0.25, 0.9311], ["Ge", "4c", 0.1949, 0.25, 0.6109]], "relaxed_in": "r²SCAN", "starting_structure": "a calculated one from the Alexandria database"}, "values": {"sites": {"Ca": {"Vzz_1e21_V_per_m2": -1.09, "asymmetry": 0.75, "isotope": "43Ca", "quadrupole_coupling_size_MHz": 1.08, "highest_NQR_line_MHz": 0.217}, "Ir": {"Vzz_1e21_V_per_m2": -5.89, "asymmetry": 0.82, "Vzz_axis": "towards a neighbouring Ge", "isotope": "191Ir", "quadrupole_coupling_size_MHz": 116, "highest_NQR_line_MHz": 64.3}, "Ge": {"Vzz_1e21_V_per_m2": 5.49, "asymmetry": 0.42, "isotope": "73Ge", "quadrupole_coupling_size_MHz": 26.0, "highest_NQR_line_MHz": 4.28}}}, "ground_state": {"method": "r²SCAN", "program": "dft", "energy_above_hull_meV_per_atom": 26, "magnetic_order": "none"}, "notes_on_the_results": {"notes": ["By Löwdin's projections in the DFT code, Ir's d orbitals hold 8.16 electrons, and dxy + dx²−y² − (dxz + dyz)/2 − dz² is −0.10, with z along the axis of Vzz. These counts move charge from anions to cations, so they compare only between sites with like neighbours, and to about 0.03 electron. A positive imbalance makes Vzz more positive, but uneven p orbitals, which aren't counted, often outweigh it.", "The gradient at Ir is less sure than the known error says.", "At Ca and Ge, a coarser mesh of k-points may change the gradient by up to a quarter, or by 0.04 × 10²¹ V/m² where it is small.", "Where the asymmetry is near 1, Vzz's sign and axis say little."]}, "run_times": {"this_property": ["r²SCAN single point with electric field gradients (12 atoms, 840 k-points): 74 s on 4 vCPUs (Intel Xeon).", "r²SCAN single point with electric field gradients on a coarser k-mesh as a check (12 atoms, 400 k-points): 77 s on 4 vCPUs (Intel Xeon).", "r²SCAN single point (12 atoms, 400 k-points): 10 s on 16 vCPUs (AMD EPYC).", "Together these used 13 vCPU-minutes."]}}